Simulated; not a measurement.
{"formula": "CeEuCoH6", "space_group": "F-43m", "property": "refractive index and optical absorption", "method": {"name": "r²SCAN by independent particles, moved to HSE06's gap, without excitons, local fields, phonons or spin–orbit coupling", "program": "dft"}, "notes": ["Optical spectrum by independent particles, in the DFT code with r²SCAN, without excitons, local fields, phonons or spin–orbit coupling. Every transition is moved up by 0.69 eV, which makes the least direct gap 0.77 eV, as in HSE06. That is also its band gap.", "HSE06 can open a false gap in a magnetic chalcogenide, pnictide or intermetallic compound of V, Cr, Fe, Co or Ni that is really a metal, or make a real gap far too wide: in one of our tests three times the measured one.", "The remaining notes are on the crystal's structure and ground state.", "r²SCAN leaves the 4f electron of trivalent Ce at the Fermi level, which can make an insulator a metal. A partly filled 4f shell has several states in r²SCAN, and a calculation can end in one that is up to 0.1 eV per atom above the lowest. r²SCAN can make the volume of a compound of divalent Eu 5% too small.", "r²SCAN puts europium's filled 4f states too high, so the real gap may be much wider than r²SCAN's.", "r²SCAN can choose the wrong magnetic order, or give one to a crystal that really has none.", "r²SCAN puts the magnetic metals Cr, Fe and Co too low in energy beside many of their compounds, so this crystal's energy above the hull may be too high."], "caution": "Some of these results are doubtful; see the notes after them.", "structure": {"cell": {"a": 7.24}, "sites": [["Ce", "4a", 0, 0, 0], ["Eu", "4b", 0.5, 0.5, 0.5], ["Co", "4c", 0.25, 0.25, 0.25], ["H", "24g", 0.017, 0.25, 0.25]], "relaxed_in": "r²SCAN", "starting_structure": "a calculated one, made by putting other elements into a structure from the Materials Project or the Crystallography Open Database and relaxing it with the learned potential PET-OMat"}, "values": {"refractive_index_at_589_nm": null, "onset_of_direct_absorption_at_1_per_μm_eV": null}, "ground_state": {"method": "r²SCAN", "program": "dft", "energy_above_hull_meV_per_atom": 17, "magnetic_order": "antiferromagnetic", "kind_of_order_is_decided_in_this_method": false}, "notes_on_the_results": {"notes": ["The unshifted direct gap is under 0.15 eV. The dipoles grow as one over that gap, and a shift doesn't shrink them, so the absorption near the edge can be far too high. So none of the figures in these notes is given as a value.", "The transition across r²SCAN's least direct gap is weak: its Kane energy 2|p|²/m is 0.04 eV, as a mean over polarisations. No transition at that point up to 3.0 eV higher has a mean Kane energy of 1 eV. But absorption is strong just above that gap, from transitions at other k-points, so this one doesn't describe the edge, which is given no Kane energy.", "Averaged over polarisations, absorption reaches 1 per μm (10⁴ cm⁻¹) at 0.77 eV, which is at the band gap of 0.77 eV, and 10 per μm at 0.80 eV. At 589 nm (2.10 eV) it is 25 per μm.", "Up to 8 eV, the mean ε₂, smoothed by 0.1 eV, has peaks of 12 at 1.0 eV, 7.9 at 1.7 eV, 6.3 at 3.1 eV and 7.1 at 7.2 eV.", "With the ions held, the mean permittivity is 13.25 in the static limit, for a long-wave index of 3.64 and a birefringence of 0.584. At 589 nm the mean refractive index is 2.58, with a birefringence of 0.155. That photon's energy lies above the direct gap, so the index there is the real part of a complex one, and can change fast with the wavelength. The mean index doesn't rise from 656 nm to 486, where it is 2.78 and 2.37, so it has no Abbe number.", "Sunlight (AM1.5G) offers 56.4 mA/cm² above the band gap of 0.77 eV, of which a film 500 nm thick on a mirror, with no reflection at its front, absorbs 56.4. With only the radiative loss of a perfect absorber with that gap, the film's efficiency would be 25.4%.", "The shift exceeds the gap that it corrects, so the strength of the absorption near the edge is uncertain. In a magnet one shift for all transitions is crude, and those within an ion's own shell, which colour many such crystals, are missing. Its magnetic order, with its orbitals, has less symmetry than the given structure, and so adds to any difference between polarisations. Domains, or warmth, would average that part out. r²SCAN misplaces the f levels of Ce and Eu, so the transitions from or to them are unreliable.", "The order of its spins splits polarisations that the given structure makes alike, so the spread of the onsets is unsure, and the birefringence may owe something to that order.", "The remaining notes are on the crystal's structure and ground state.", "The magnetic order is undecided, since the lowest states are too close to rank with confidence.", "In its magnetic order, a distortion strains the crystal by up to 0.5% and shifts atoms by up to 0.03 Å, which is averaged out in the structure that is given."], "on_the_method": {"known_error": "Our tests don't cover a spectrum that fails its checks."}}, "run_times": {"this_property": ["HSE06 single point with band energies, 3 runs (18 atoms, 32 k-points, spin-polarised): from 1.7 min to 4.5 min (both of those: bands at 2 k-points) on 16 vCPUs (Intel Xeon), summing to 9.7 min.", "PBEsol+U single point, 2 runs (18 atoms, 16 k-points, spin-polarised): 13 to 19 s each on 4 vCPUs (Intel Xeon).", "PBEsol+U search for the lowest filling of the orbitals (18 atoms, 16 k-points, spin-polarised, light settings): 47 s on 4 vCPUs (Intel Xeon).", "r²SCAN single point with independent-particle optics, 2 runs (18 atoms, 512 k-points, spin-polarised): 2.4 min (1 k-point for the optics, 79 empty bands) and 64 min (104 empty bands, k·p interpolation between the k-points) on 16 vCPUs (Intel Xeon).", "Together these used 20 vCPU-hours."]}}